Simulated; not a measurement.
{"material": "A free film of zinc blende (F-43m) ZnO with (110) faces, 5 layers of cations thick, at its crystal's own lattice, bare", "series": ["A free film of zinc blende (F-43m) ZnO with (110) faces, at its crystal's own lattice, bare. What changes is the thickness.", "A free film of a compound in the phase zinc blende (F-43m) with (110) faces, 5 layers of cations thick, at its crystal's own lattice, bare. What changes is the compound."], "method": "Plane-wave PAW DFT in VASP 6.6.1, with static nuclei and a 600 eV cutoff, on a neutral periodic film of Zn5O5 with 14 Å of vacuum and a dipole correction. It was cut from the crystal's r²SCAN+rVV10 structure (indexed on a cell of 4.545, 4.545 and 4.545 Å at 90.0°, 90.0° and 90.0°), with a face of 3.214 × 4.545 Å at 90.0°. Energies are on a 5×2 k-mesh that is shifted off Γ. Levels are on a 6×4 one with Γ, which can miss a band's edge, and so are HSE06's energies, as differences from r²SCAN+rVV10's. One-shot HSE06 is HSE06's energy and levels on r²SCAN+rVV10's orbitals, without self-consistency. There is no vibrational energy, substrate or electrode. The learned potential PET-MAD, with an electrostatic term of ours, relaxed 134 arrangements of a face on 1 cut between the layers of cations, with the inside held, and then 10 whole films. With its steps, r²SCAN+rVV10 relaxed 1 structure. No larger cell was searched, and no other phase unless the film fell into it. Every atom was free, with no symmetry. The other functionals' values are single points on that structure and on its crystal's. By our own marks, a film keeps its phase if at most a twentieth of its middle layers' bonds break, as few are new, and as vectors they lie within 0.35 Å of the crystal's on average. A bond that moves by over 1.2 Å counts as broken.", "known_errors": ["r²SCAN+rVV10's bare surface energies, as means over Wulff shapes, against 17 measured on oxides, nearly all by calorimetry on powders: 28% off on average (our mark is 25%), and 7 are too large in size; the changes between them are 79% off (mark 50%), and 37 of 49 go the right way. This missed our marks. The measurements disagree too: monoclinic ZrO2 has 3.45 J/m² by its heat of solution (Radha et al., 2009), and 1.93 by that of adsorbing water (Drazin and Castro, 2015).", "r²SCAN+rVV10's shifts of the outer atoms, against 18 from diffraction on TiO2, Al2O3, MgO and ZnO: 64% off on average (our mark is 40%), and 12 are too large in size; 16 of 18 have the right sign. This missed our marks.", "The crystals' ionisation energies in HSE06, one-shot or self-consistent, against 9 from photoemission on oxides and GaN: 7% off on average (our mark is 10%), and 3 are too large in size; the changes between them are 71% off (mark 50%), and 24 of 27 go the right way. This missed our marks.", "A search with twice the effort, from another seed, found a lower form, by over 0.02 J/m², in 0 of 40 bare films that keep their phase. The largest gain was 0.00 J/m², or 0% of their mean surface energy.", "The records give the forms so found, but a film with no such start may have missed as much.", "In PBEsol, Quantum ESPRESSO's energies for each area differ from VASP's by 1.1% on average, in 82 of our bare films.", "On average over the 27 of our bare ZnO films that had both, one-shot HSE06 differs from self-consistent HSE06 by 0.4% in the energy for each area, +0.32 eV (+5.0%) in the ionisation energy and +0.09 eV (+3.4%) in the gap."], "thickness_at_the_crystal's_density_nm": 0.8, "r²SCAN+rVV10_phase": "Of the 12 bonds that its middle has as cut, it has broken 0, and it has made 0 new. As vectors they lie 0.08 Å from the crystal's. The coordination there is 4.0. So it keeps its phase.", "energies": {"about": "The film's energy over that of its crystal, for the area of its two faces, so it's their mean.", "surface_energy_J_per_m2": {"r²SCAN+rVV10": 1.341, "r²SCAN": 1.161, "PBEsol": 1.042, "LDA": 1.204, "one-shot HSE06": 1.033, "HSE06": 1.029, "spread_as_percent_of_the_main_value": 23}, "the_compound's_usual_phase": "wurtzite (P6₃mc)", "the_film's_energy_over_that_phase's_crystal_meV_per_cation": {"r²SCAN+rVV10": 506.2, "r²SCAN": 441.0, "PBEsol": 393.9, "LDA": 452.5, "one-shot HSE06": 399.3, "HSE06": 397.9}, "its_own_crystal's_part_of_that_meV_per_cation": {"r²SCAN+rVV10": 17.1, "r²SCAN": 17.6, "PBEsol": 13.9, "LDA": 13.2, "one-shot HSE06": 22.6, "HSE06": 22.5}}, "r²SCAN+rVV10_stress": {"about": "The film's stress beyond its crystal's, as the mean of its two faces. It's positive where a face would shrink, and x is along the cell's first axis.", "surface_stress_N_per_m": {"xx": -1.51, "yy": -0.07, "xy": 0.0}}, "levels_eV": {"the_top's_vacuum_over_the_bottom's": {"r²SCAN+rVV10": 0.0, "r²SCAN": 0.0, "PBEsol": 0.0, "LDA": 0.0, "HSE06": 0.0}, "about_the_edges": "Against the vacuum beside each face. The film's own edges are its last filled and first empty levels, wherever in the film they lie. The crystal's edges are those of the bulk, placed by the mean potential at the middle layers' cations, so they leave out surface states and confinement.", "the_film's_own_edges": {"r²SCAN+rVV10": {"top": {"ionisation_energy": 6.07, "electron_affinity": 4.5}, "bottom": {"ionisation_energy": 6.07, "electron_affinity": 4.5}, "gap": 1.57}, "one-shot HSE06": {"top": {"ionisation_energy": 7.15, "electron_affinity": 4.25}, "bottom": {"ionisation_energy": 7.15, "electron_affinity": 4.25}, "gap": 2.89}, "HSE06": {"top": {"ionisation_energy": 6.86, "electron_affinity": 4.04}, "bottom": {"ionisation_energy": 6.86, "electron_affinity": 4.04}, "gap": 2.83}}, "the_crystal's_edges": {"r²SCAN+rVV10": {"top": {"ionisation_energy": 6.28, "electron_affinity": 5.2}, "bottom": {"ionisation_energy": 6.28, "electron_affinity": 5.2}, "gap": 1.08}, "one-shot HSE06": {"top": {"ionisation_energy": 7.33, "electron_affinity": 4.88}, "bottom": {"ionisation_energy": 7.33, "electron_affinity": 4.88}, "gap": 2.45}, "HSE06": {"top": {"ionisation_energy": 7.06, "electron_affinity": 4.67}, "bottom": {"ionisation_energy": 7.07, "electron_affinity": 4.67}, "gap": 2.4}}}, "r²SCAN+rVV10_structure": {"about": "Coordinations are Hoppe's effective ones, with their weighted bond lengths. An anion's charge is Bader's, with its hydrogens'. A face's anions are those down to 1.2 Å under its outer layer of cations.", "space_group_within_0.05_A": "Pmm2", "its_cut_leaves_two_like_faces": true, "the_crystal": {"coordination": 4.0, "bond_A": 1.968, "bader_charge_e": 1.26, "anions": ["1 O on 4 cations at 1.97 Å, -1.26 e"]}, "layers_of_cations_from_the_top": {"coordination": [2.9, 4.0, 4.0, 4.0, 2.9], "bond_A": [1.876, 1.968, 1.975, 1.968, 1.876], "bader_charge_e": [1.22, 1.25, 1.25, 1.25, 1.22]}, "spacings_between_them_A": [1.343, 1.648, 1.648, 1.343], "their_changes_from_the_crystal's_percent": [-16.5, 2.6, 2.6, -16.5], "each_face's_anions_and_any_foreign_ones_inside": {"top": ["1 O on 3 cations at 1.89 Å, -1.21 e"], "bottom": ["1 O on 3 cations at 1.89 Å, -1.21 e"]}, "cell_A": [[3.214, 0.0, 0.0], [0.0, 4.545, 0.0], [0.0, 0.0, 20.4]], "fractional_positions": {"O": "0.4971 0.7633 0.6579; 0.9979 0.2606 0.5789; 0.4988 0.7566 0.5000; 0.9992 0.2606 0.4211; 0.4994 0.7632 0.3421", "Zn": "0.9970 0.9589 0.6466; 0.4979 0.5079 0.5808; 0.9989 0.0075 0.5000; 0.4992 0.5078 0.4192; 0.9995 0.9588 0.3534"}}, "run_times": ["a crystal's r²SCAN+rVV10 relaxation in VASP, with steps from PET-MAD, 2 runs (2 to 4 atoms): 262 to 283 s each on 8 vCPUs (AMD EPYC).", "a search of the faces with the learned potential PET-MAD, 2 runs (10 atoms): 53 to 84 s each on 16 vCPUs (AMD EPYC, Intel Xeon).", "a film's r²SCAN+rVV10 relaxation in VASP, with steps from PET-MAD (10 atoms): 239 s on 8 vCPUs (Intel Xeon).", "a film's single points in VASP, in r²SCAN+rVV10, r²SCAN, PBEsol and the LDA, with Bader's charges by critic2 (10 atoms): 306 s on 8 vCPUs (Intel Xeon).", "a film's one-shot HSE06 single point in VASP, after one in r²SCAN+rVV10 (10 atoms): 322 s on 8 vCPUs (AMD EPYC).", "a film's HSE06 single point in VASP, after one in r²SCAN+rVV10 (10 atoms): 1,070 s on 16 vCPUs (AMD EPYC).", "a crystal's single points in VASP, in r²SCAN+rVV10, r²SCAN, PBEsol and the LDA, with Bader's charges by critic2, 3 runs (2 to 4 atoms): 149 to 258 s each on 8 vCPUs (AMD EPYC).", "a crystal's one-shot HSE06 single point in VASP, after one in r²SCAN+rVV10, 3 runs (2 to 4 atoms): 121 to 370 s each on 8 vCPUs (AMD EPYC, Intel Xeon).", "a crystal's HSE06 single point in VASP, after one in r²SCAN+rVV10, 2 runs (2 atoms): 2,282 to 2,350 s each on 16 vCPUs (AMD EPYC, Intel Xeon).", "a crystal's HSE06 single point in VASP, after one in r²SCAN+rVV10 (4 atoms): 2,383 s on 32 vCPUs (AMD EPYC)."]}